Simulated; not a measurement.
{"formula": "HgZnTe2", "space_group": "P-4m2", "property": "phonon spectrum", "method": {"name": "harmonic phonons by finite displacements in r²SCAN+rVV10", "program": "The DFT code for the forces and phonopy 4.13 for the interpolation, with our own scripts for the force constants and sums", "known_error": "In our tests of r²SCAN on insulators without moments, the highest optical frequency at Γ, without any longitudinal shift, was typically 1.3% from the measured one (91 crystals) and the entropy at 298 K 1.2% (62), with nine in ten within about 6 and 4%, but one soft polar mode was 30% too low."}, "notes": ["The force constants are from frozen waves at 7 distinct wavevectors, on a superlattice that is at least 12 Å across.", "The LO–TO splitting is from Born charges and ε∞ found by perturbation theory with r²SCAN.", "The optical frequencies at Γ are without the shift of the longitudinal modes.", "The sums over the modes are given whether or not the crystal survives to each temperature, and leave out anharmonicity and thermal expansion.", "An instability between the calculated wavevectors could be missed, as could a weak one to a uniform strain.", "The Debye temperature is that of a Debye spectrum with the same mean frequency, and can lie far from the usual one, which rests on the sound waves.", "The dispersion's lines are in the reciprocal axes of the conventional cell, and run from Γ up to the wave that doubles the primitive cell. A point with * is interpolated, which is least sure for the lowest branches, and can make a real mode imaginary. At ζ = 0 the longitudinal modes have their shift for that direction.", "The values leave out spin–orbit coupling.", "The remaining notes are on the crystal's structure and ground state.", "The ground state's two gaps alone don't show whether spin–orbit coupling has inverted the bands.", "Without spin–orbit coupling, a narrow gap in r²SCAN+rVV10 of a compound of Sb, Te, Hg or Tl can be too wide as well as too narrow.", "With spin–orbit coupling a gap in r²SCAN+rVV10 is usually too narrow, unless the bands are inverted, so it needn't be nearer the real one than the gap without."], "values": {"has_imaginary_modes": false, "highest_frequency_cm-1": 186, "optical_frequencies_at_gamma_cm-1": [28, 28, 110, 126, 126, 138, 171, 173, 173], "highest_longitudinal_frequency_at_gamma_cm-1": 186, "frequencies_at_zone_boundary_cm-1": {"M": [17, 29, 29, 52, 123, 123, 135, 140, 145, 161, 171, 171], "R": [20, 24, 30, 36, 98, 114, 125, 143, 143, 165, 171, 173], "Z": [23, 23, 42, 42, 65, 87, 126, 126, 146, 171, 171, 186], "X": [24, 41, 42, 46, 95, 103, 126, 133, 152, 166, 172, 174], "A": [30, 43, 43, 61, 119, 119, 127, 128, 158, 166, 167, 167]}, "dispersion_cm-1": {"(ζ, 0, 0)": {"ζ = 0": [0, 0, 0, 28, 30, 110, 126, 137, 138, 171, 173, 186], "ζ = 1/8*": [13, 18, 26, 31, 40, 110, 127, 133, 143, 168, 173, 185], "ζ = 1/4*": [21, 33, 37, 37, 63, 110, 127, 131, 147, 166, 173, 182], "ζ = 3/8*": [23, 39, 40, 44, 84, 107, 127, 132, 150, 166, 172, 177], "ζ = 1/2": [24, 41, 42, 46, 95, 103, 126, 133, 152, 166, 172, 174]}, "(ζ, ζ, 0)": {"ζ = 0": [0, 0, 0, 28, 30, 110, 126, 137, 138, 171, 173, 186], "ζ = 1/8*": [19, 24, 29, 42, 43, 109, 130, 131, 144, 166, 173, 185], "ζ = 1/4*": [27, 32, 36, 58, 78, 111, 128, 138, 145, 160, 172, 183], "ζ = 3/8*": [23, 31, 34, 55, 109, 119, 130, 143, 144, 160, 171, 176], "ζ = 1/2": [17, 29, 29, 52, 123, 123, 135, 140, 145, 161, 171, 171]}, "(0, 0, ζ)": {"ζ = 0": [0, 0, 0, 28, 28, 119, 126, 126, 138, 173, 173, 185], "ζ = 1/8*": [10, 10, 20, 30, 30, 115, 126, 126, 140, 173, 173, 185], "ζ = 1/4*": [18, 18, 35, 35, 39, 106, 126, 126, 143, 172, 172, 186], "ζ = 3/8*": [22, 22, 40, 40, 56, 95, 126, 126, 145, 172, 172, 186], "ζ = 1/2": [23, 23, 42, 42, 65, 87, 126, 126, 146, 171, 171, 186]}}, "density_of_states": {"bin_width_cm-1": 10, "percent_of_modes": [0, 1, 11, 13, 5, 5, 1, 1, 2, 3, 5, 4, 8, 9, 7, 3, 9, 11, 3]}, "mean_frequency_cm-1": 105, "mean_frequency_by_element_cm-1": {"Hg": 62, "Zn": 133, "Te": 113}, "debye_temperature_of_the_mean_frequency_K": 202, "widest_gap_cm-1": 0, "zero_point_energy_meV_per_atom": 19.6, "vibrational_free_energy_meV_per_atom": {"50 K": 17, "100 K": 9, "200 K": -23, "298 K": -67, "600 K": -244, "1000 K": -540}, "vibrational_entropy_J_per_K_mol_atoms": {"50 K": 10.8, "100 K": 22.4, "200 K": 37.7, "298 K": 47.2, "600 K": 64.4, "1000 K": 77.1}, "isochoric_heat_capacity_J_per_K_mol_atoms": {"50 K": 12.9, "100 K": 20.0, "200 K": 23.5, "298 K": 24.3, "600 K": 24.8, "1000 K": 24.9}, "isochoric_specific_heat_at_298_K_J_per_g_K": 0.186, "mean_on_site_force_constant_N_per_m": {"Hg": 68, "Zn": 79, "Te": 114}, "rms_displacement_along_one_axis_at_298_K_Å": {"Hg": 0.172, "Zn": 0.141, "Te": 0.126}, "rms_displacement_along_one_axis_at_0_K_Å": {"Hg": 0.046, "Zn": 0.052, "Te": 0.041}, "rms_displacement_by_axis_at_298_K_Å": {"Hg": {"c": 0.168, "perpendicular to c": 0.175}, "Zn": {"c": 0.14, "perpendicular to c": 0.141}, "Te": {"c": 0.124, "perpendicular to c": 0.128}}}, "structure": {"cell": {"a": 4.439, "c": 6.341}, "sites": [["Hg", "1a", 0, 0, 0], ["Zn", "1c", 0.5, 0.5, 0.5], ["Te", "2g", 0, 0.5, 0.2717]], "relaxed_in": "r²SCAN+rVV10", "starting_structure": "a calculated one from the Materials Project"}, "ground_state": {"method": "r²SCAN+rVV10", "program": "dft", "energy_above_hull_meV_per_atom": 11, "magnetic_order": "none"}, "notes_on_the_results": {"notes": ["The zone's boundary is listed only where a wave doubles the cell. The softest mode there has 74% of its kinetic energy on Hg and 26% on Te. Hg moves furthest.", "The spectrum has no gap wider than 6 cm⁻¹.", "The remaining notes are on the crystal's structure and ground state.", "Another structure of this formula, one built by analogy in space group I-42d, lies 8 meV per atom below the crystal."]}, "run_times": {"this_property": ["r²SCAN+rVV10 single point (4 atoms, 512 k-points): 18 s on 4 vCPUs (AMD EPYC).", "r²SCAN+rVV10 single point, 27 runs: from 11 s (4 atoms, 512 k-points) to 48 s (16 atoms, 128 k-points) on 16 vCPUs (AMD EPYC), summing to 10 min.", "r²SCAN DFPT permittivity and Born charges with their ground state (4 atoms, 294 k-points, further k-points of its own for the field's response): 58 s on 4 vCPUs (AMD EPYC).", "phonopy, phonon spectrum and thermal properties from given force constants (4 atoms): 1 s on 4 vCPUs (AMD EPYC).", "phonopy, phonon density of states from given force constants (4 atoms): 2 s on 4 vCPUs (AMD EPYC).", "phonopy, phonon dispersion from given force constants (4 atoms): 2 s on 4 vCPUs (AMD EPYC).", "Together these used 2.9 vCPU-hours."]}}